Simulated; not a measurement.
{"formula": "Nb4ZnC3", "space_group": "P6_3/mmc", "property": "relaxed structure and formation energy", "method": {"name": "r²SCAN", "program": "dft", "known_error": "On alloys and other crystals with few anions or none in our tests, it missed measured formation enthalpies by 0.05 eV per atom and volumes by 1.5% on average. Its competing phases and elements may have used any of our builds. Put on one zero, their energies agreed within 0.13 meV per atom in nine of ten, but about one magnetic run in fifty ended in another state."}, "notes": ["A learned potential took the relaxation's first steps, and DFT finished it. No distortion of lower symmetry was looked for, except any that an order of spins or orbitals brings, so the crystal may be unstable against one.", "The hull is built from a list of measured and predicted phases of these elements, in the same method. Most of those were relaxed by a learned potential and then loosely by DFT, which in a few left the potential's cell as it was.", "In our tests the cohesive energies of 22 transition metals missed by 0.4 eV per atom on average, and a compound carries its elements' errors in proportion.", "The states at the Fermi level are averaged over about 0.1 eV.", "A label such as Nb1 counts that element's sites, in the structure's order.", "The formation energy is relative to bcc Nb, hcp Zn and graphite.", "Our list of phases has no other structure of this formula, so none was compared."], "structure": {"cell": {"a": 3.147, "c": 24.011}, "sites": [["Nb", "4e", 0, 0, 0.1586], ["Nb", "4f", "1/3", "2/3", 0.0557], ["Zn", "2c", "1/3", "2/3", 0.25], ["C", "2a", 0, 0, 0], ["C", "4f", "1/3", "2/3", 0.6102]], "relaxed_in": "r²SCAN", "before_relaxation": {"source": "a calculated one from the Open Quantum Materials Database", "space_group": "P6_3/mmc", "cell": {"a": 3.16, "c": 24.183}, "sites": [["Nb", "4e", 0, 0, 0.1584], ["Nb", "4f", "1/3", "2/3", 0.0556], ["Zn", "2c", "1/3", "2/3", 0.25], ["C", "2a", 0, 0, 0], ["C", "4f", "1/3", "2/3", 0.6102]]}}, "values": {"formation_energy_eV_per_atom": -0.577, "energy_above_hull_meV_per_atom": 42, "cohesive_energy_eV_per_atom": 6.83, "band_gap_eV": 0.0, "states_at_fermi_level_per_eV_per_atom": 0.16, "unenhanced_sommerfeld_coefficient_mJ_per_K2_per_mol_of_atoms": 0.37, "density_g_per_cm3": 7.63, "volume_Å3_per_atom": 12.87, "magnetic_order": "none", "dimensions_of_bonding": 3, "is_polar": false, "nearest_neighbours_Å": {"Nb–C": 2.16, "Nb–Zn": 2.85}, "neighbours": {"Nb1": "3 C at 2.16 Å, 3 Zn at 2.85 Å and 9 Nb (3 at 3.07 and 6 at 3.15 Å)", "Nb2": "6 C (3 at 2.24 and 3 at 2.26 Å) and 12 Nb (3 at 3.07, 6 at 3.15 and 3 at 3.23 Å) [NbC₆ octahedron]", "Zn": "6 Nb at 2.85 Å and 6 Zn at 3.15 Å [anticuboctahedron]", "C1": "6 Nb at 2.26 Å", "C2": "6 Nb (3 at 2.16 and 3 at 2.24 Å)"}, "lowest_mixture_of_other_formulas": [{"formula": "Nb6C5", "space_group": "P3_112", "share_of_atoms": 0.802, "formation_energy_eV_per_atom": -0.702, "structure_is_by_analogy": true}, {"formula": "NbZn3", "space_group": "Pm-3m", "share_of_atoms": 0.125, "formation_energy_eV_per_atom": -0.203, "structure_is_from": "the Materials Project"}, {"formula": "Nb3Zn3C", "space_group": "Fd-3m", "share_of_atoms": 0.073, "formation_energy_eV_per_atom": -0.413, "structure_is_from": "Alexandria"}], "energy_above_that_mixture_meV_per_atom": 42}, "notes_on_the_results": {"notes": ["Through its 3 C, Nb1 shares edges with 3 Nb, and corners with 9 Nb (Nb–C–Nb 94 to 177°). Through its 6 C, Nb2 shares edges with 12 Nb, and corners with 6 Nb (Nb–C–Nb 177 to 180°). That count leaves out Zn.", "No lower state came from starting with parallel spins.", "It has no gap, as the valence and conduction bands overlap, by at least 0.31 eV."]}, "run_times": {"relaxation_and_ground_state": ["The learned potential PET-MAD, first guess at the structure, which DFT may not use (16 atoms): 14 s on 4 vCPUs (AMD EPYC).", "r²SCAN single point, 5 runs (16 atoms): from 14 s (49 k-points, spin-polarised) to 45 s (242 k-points, spin-polarised, light settings) on 4 vCPUs (Intel Xeon), summing to 2.2 min.", "r²SCAN relaxation (16 atoms, 288 k-points, 6 steps): 13 s on 16 vCPUs (Intel Xeon).", "r²SCAN single point with band energies, 2 runs (16 atoms, 294 k-points): 18 s (bands at 116 k-points) and 53 s (bands at 326 k-points) on 16 vCPUs (Intel Xeon).", "r²SCAN single point with band energies, 2 runs (16 atoms, 294 k-points): 19 s (bands at 10 k-points) and 43 s (bands at 29 k-points) on 4 vCPUs (Intel Xeon).", "Together these used 36 vCPU-minutes."]}}